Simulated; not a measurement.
{"formula": "Sr3Y2UP6", "space_group": "C2/m", "property": "orbital make-up of the electronic states", "method": {"name": "r²SCAN+rVV10, with Löwdin's projections of the states", "program": "our DFT code", "known_error": "In our tests on 61 crystals, our DFT code and VASP agreed within 0.05 eV on a centre and 1 point on a share nine times in ten, but another choice of orbitals often changes a share by 10 to 60% of itself, and typically moves a centre by 0.1 eV, or by 0.3 for an early metal's d and 0.7 for a metal's p."}, "notes": ["Our DFT code projects the states on free atoms' orbitals, made orthogonal by Löwdin's method, and our own script averages over energy, so counts and shares are approximate.", "A shell's centre is the mean energy of the middle 80% of its filled states, over all its element's atoms, and its marks are the means around their 10% and 90% points. Its count includes its share of the bonds, so a formally empty shell has one too.", "In reality the 5f states of U are much changed by spin–orbit coupling and by correlation, which are left out, so their figures are only a rough guide.", "The shares of the highest filled and the lowest empty state are means over any states that are degenerate with them. Those within 0.3 eV can differ, since a flatter band nearby can outweigh that state.", "The rest of the states lies in shells that aren't named, such as most elements' outer s, or in no orbital, as between the atoms. Most metals' empty p shells aren't projected on, so their neighbours' counts and shares take in part of that weight.", "The empty d shell of Sr is projected on for the shares, and not for the counts.", "The d shells of Sr, Y and U are wide enough to take in part of the neighbours' states, so their weight in the filled states can be too high.", "The remaining notes are on the crystal's structure and ground state.", "With spin–orbit coupling a gap in r²SCAN+rVV10 is usually too narrow, so it needn't be nearer the real one than the gap without."], "caution": "The crystal's structure or ground state is in some doubt; see the notes after the results.", "structure": {"cell": {"a": 7.105, "b": 12.302, "c": 7.322, "beta": 108.87}, "sites": [["Sr", "2a", 0, 0, 0], ["Sr", "4g", 0, 0.3297, 0], ["Y", "4h", 0, 0.1661, 0.5], ["U", "2d", 0, 0.5, 0.5], ["P", "4i", 0.257, 0, 0.7158], ["P", "8j", 0.2301, 0.3417, 0.7162]], "relaxed_in": "r²SCAN+rVV10", "starting_structure": "a calculated one from the Alexandria database"}, "values": {"filled_shells": {"Y 4d": {"electrons_per_atom": 1.9, "centre_eV": null, "lower_mark_eV": null, "upper_mark_eV": -0.6}, "U 6d": {"electrons_per_atom": 3.0, "centre_eV": null, "lower_mark_eV": null, "upper_mark_eV": -1.2}, "U 5f": {"electrons_per_atom": 2.7, "centre_eV": -0.59, "lower_mark_eV": -1.6, "upper_mark_eV": -0.2}, "P 3p": {"electrons_per_atom": 4.2, "centre_eV": -1.28, "lower_mark_eV": -2.5, "upper_mark_eV": -0.4}}, "shares_within_0.3_eV_of_the_valence_band_top_percent": {"P 3p": 63, "U 5f": 21, "Sr 4d": 11, "Y 4d": 3, "U 6d": 1, "the rest": 2}, "shares_within_0.3_eV_of_the_conduction_band_bottom_percent": {"U 5f": 86, "Sr 4d": 5, "Y 4d": 5, "P 3p": 1, "U 6d": 1, "the rest": 1}, "shares_of_the_highest_filled_state_percent": {"P 3p": 72, "U 5f": 13, "Sr 4d": 11, "Y 4d": 2, "the rest": 2}, "shares_of_the_lowest_empty_state_percent": {"U 5f": 81, "Sr 4d": 8, "Y 4d": 7, "U 6d": 2, "P 3p": 1, "the rest": 1}}, "ground_state": {"method": "r²SCAN+rVV10", "program": "our DFT code", "energy_above_hull_meV_per_atom": 26, "magnetic_order": "none"}, "notes_on_the_results": {"notes": ["Part of Y 4d lies far down, among the s bands, which pull its lower mark down to −8.6 eV, and can pull its centre too, which comes out at −2.13 eV, so neither is given as a value.", "Part of U 6d lies far down, among the s bands, which pull its lower mark down to −8.9 eV, and can pull its centre too, which comes out at −3.14 eV, so neither is given as a value.", "Energies are from the valence-band top, and states are counted down to −12 eV, or −17 for Y 4d, U 6d and P 3p. A shell may have gaps between its marks, so its centre is a mean and needn't be a level. Weight in a distant band can pull a mark far out, and the centre too.", "The remaining notes are on the crystal's structure and ground state.", "At its size, the gap in r²SCAN+rVV10 is typically 20 to 40% too narrow, by our tests, and can be under half the real one."]}, "run_times": {"this_property": ["Our DFT code, r²SCAN+rVV10 single point with density of states, 2 runs (12 atoms, 5×5×5 k-mesh, 800-point k-mesh for the density of states): 51 to 57 s each on 16 vCPUs (Intel Xeon).", "Of these, the runs added for the analysis of the shells (methods run: r²SCAN+rVV10) used 14 vCPU-minutes.", "Of these, the runs added for the analysis of the band edges (methods run: r²SCAN+rVV10) used 15 vCPU-minutes.", "A calculation may also rest on runs that weren't added for it."]}}